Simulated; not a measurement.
{"formula": "Ti4GeSi7", "space_group": "I2_12_12_1", "property": "barrier to an atom's migration", "of": {"atom": "Si", "mechanism": "vacancy", "path": "the easiest"}, "method": {"name": "r²SCAN in a supercell, on paths from nudged elastic bands in the learned potential PET-MAD", "program": "The DFT code, with UPET 0.3.1 and ASE 3.30 for the paths", "known_error": "For vacancies in eight pure metals in our tests, plain r²SCAN missed measured barriers by 0.12 eV on average."}, "notes": ["The barrier is the least energy, above the lowest form of one isolated vacancy, at which the hops that were found join into an endless path. The energy to make the vacancy, its binding to other defects, and zero-point motion are left out.", "The supercell has 96 atoms and repeats every 11.9 Å, with the crystal's lattice held. The vacancy is neutral, since the crystal is a metal.", "The potential's own values, the hops' lengths and the size corrections come from structures that the learned potential PET-MAD relaxed and DFT didn't. The potential was trained on r²SCAN.", "Only hops between Si's own sites were tried, though in an alloy a path through another element's may be lower.", "Each energy has its own size correction, for the strain between the defect and its periodic copies, which the potential finds in a cell of 192 atoms. The nearest copies lie hardly farther off in the larger cell, so it shows only part of the strain.", "The limiting hop is that of DFT's path, and needn't be the one that sets the potential's own barrier.", "An element's sites are numbered in the order in which the structure lists them.", "Fixed settings of the search for hops, unless a run says otherwise: BFGS relaxes the defect's forms to 0.015 eV/Å or for 150 steps, whichever comes first. A band starts with 5 to 9 images between its ends, and has springs of 1 eV/Å² and the improved tangent. FIRE moves it to 0.3 eV/Å or for 25 steps, and then, with its top image climbing and looser limits for the others, to 0.04 eV/Å or for 80 steps. A band that passes a resting place is split there. A top image that hasn't settled is then moved on its own, by BFGS. A hop is given up if its ends relax to other places, if over 0.12 eV/Å is left on its top image, or if an atom jumps over 2.2 Å between images. In a larger cell BFGS relaxes each form and saddle to 0.01 eV/Å or for 110 steps, with a saddle kept from moving along its band. Any band still running 120 minutes into the search is stopped, and so is any relaxation at 180 minutes.", "Fixed settings of DFT's correction of a hop: it takes up to 10 quasi-Newton steps, which start from the potential's force constants and move no atom over 0.2 Å. They end once the next is predicted to change the energy by under 0.02 eV, or 0.06 after the last that is allowed, and that change is added. A saddle whose first forces reach 0.15 eV/Å (rms) is also tested by a step off it, if any step is left."], "caution": "Some of these results are doubtful; see the notes after them.", "structure": {"cell": {"a": 8.28, "b": 8.553, "c": 9.618}, "sites": [["Ti", "4a", 0.2494, 0, 0.25], ["Ti", "4b", 0.25, 0.5006, 0], ["Ti", "4c", 0, 0.25, 0.3747], ["Ti", "4c", 0, 0.25, 0.8766], ["Ge", "4a", 0.5862, 0, 0.25], ["Si", "4a", 0.9164, 0, 0.25], ["Si", "8d", 0.0894, 0.0015, 0.0031], ["Si", "8d", 0.1624, 0.2509, 0.1257], ["Si", "8d", 0.1633, 0.2461, 0.6218]], "relaxed_in": "r²SCAN", "starting_structure": "an ordered model of a disordered alloy, made by putting other elements into a structure from the Materials Project or the Crystallography Open Database and relaxing it with the learned potential PET-OMat"}, "values": {"barrier_eV": 0.35, "path_crosses_the_crystal": "along c", "hops_calculated_in_DFT": [{"between": "Si2 and the split form on Si2/Si2", "length_Å": 1.25, "direction": "along a", "saddle_above_the_lowest_form_eV": 0.23}, {"between": "Si2 and the split form on Si1/Si2", "length_Å": 1.22, "saddle_above_the_lowest_form_eV": 0.34}, {"between": "Si1 and the split form on Si1/Si2", "length_Å": 1.67, "saddle_above_the_lowest_form_eV": 0.35}, {"between": "Si4 and Si4", "length_Å": 2.71, "direction": "along a", "saddle_above_the_lowest_form_eV": 0.35}], "energy_above_the_lowest_form_eV": {"Si4": 0.0, "Si2": 0.04, "Si1": 0.07, "the split form on Si2/Si2": 0.23, "the split form on Si1/Si2": 0.33}, "neighbours_of_the_moving_atom": {"at_the_limiting_saddle": "2 Si at 2.32 to 2.46 Å and 4 Ti at 2.53 to 2.66 Å", "nearest_other_atom_there": "Ge at 3.24 Å", "nearest_Si_there_had_they_not_moved": "2.18 to 2.39 Å", "nearest_Si_when_it_is_on_its_lattice_site": "4 at 2.51 to 2.77 Å"}, "size_correction_in_the_barrier_eV": 0.0, "by_the_learned_potential_alone": {"barrier_eV": 0.25, "energies_along_the_limiting_hop_without_size_correction_eV": [0.06, 0.12, 0.21, 0.23, 0.2, 0.19, 0.18], "limiting_hop_bows_by_Å": 0.1}}, "ground_state": {"method": "r²SCAN", "program": "dft", "energy_above_hull_meV_per_atom": 45, "magnetic_order": "none"}, "notes_on_the_results": {"notes": ["As the potential relaxes it, without DFT, the vacancy is lowest at Si4. It is 0.04 eV higher at Si2; 0.06 eV higher at Si1; 0.17 eV higher when split, with one Si between two empty sites, Si1 and Si2, that lie 2.77 Å apart (that Si has 2 Si at 2.31 to 2.38 Å and 4 Ti at 2.52 to 2.77 Å); and 0.17 eV higher at Si3.", "On the potential's vacancy and saddle, r²SCAN found forces of 0.09 eV/Å (rms). Relaxing them in r²SCAN moved atoms by up to 0.15 Å. That took 1 step for the vacancy and 1 step for the saddle.", "By the potential alone, on structures that it relaxed and with its size corrections, joining hops into one network in the ac plane takes 0.25 eV more than its own easiest path.", "Joining hops into one network in all three directions takes 0.72 eV, by a calculation that rests partly on structures which only the potential relaxed.", "In the supercell the potential has 0.25 eV for the saddle that limits its own easiest path, and on the same structures, with no atom moved, a second potential, PET-OMat, has 0.32 eV.", "The search follows a limited number of forms and hops, and can miss a lower path. Of 34 candidate hops, 17 were followed to a saddle, and 6 of those proved to be several hops in a row."]}, "run_times": {"this_property": ["The learned potential PET-MAD, relaxations and nudged elastic bands for a vacancy's hops (95 atoms, at least 17 paths, minima and saddles relaxed again with 191 atoms): 6.9 min on 16 vCPUs (Intel Xeon).", "The learned potential PET-MAD, finite-difference Hessian to precondition DFT's steps, 9 runs (95 atoms): 78 s to 1.7 min each on 4 vCPUs, summing to 14 min.", "r²SCAN single point, 18 runs (95 atoms, 4×4×4 k-mesh): 1.8 to 4.3 min each on 16 vCPUs (AMD EPYC), summing to 63 min.", "Together these used 20 vCPU-hours."]}}